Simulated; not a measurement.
{"formula": "BiOCl", "space_group": "P4/nmm", "property": "an insulator's quasiparticle gap, as photoemission measures it", "method": {"name": "G₀W₀, starting from the crystal as relaxed in r²SCAN+rVV10", "program": "dft", "settings": {"start": "HSE06"}, "as_run": ["G₀W₀ from HSE06, by the DFT code, on the structure that r²SCAN+rVV10 relaxed in the DFT code, with the screening's full dependence on frequency and without spin–orbit coupling or phonons."], "by_quantity": ["band gap, least direct gap: G₀W₀ from HSE06"], "in_general": "One step of many-body perturbation theory corrects a starting functional's band edges for screened exchange and correlation. Excitons, phonons and spin–orbit coupling, which usually lower absorption edges, are left out. Started from r²SCAN it averaged 0.1 eV above 24 simple solids' measured gaps, and started from HSE06 0.3, scattering by 0.2. From r²SCAN, shallow filled d levels left gaps too narrow, by 1.4 eV in CuCl and 0.5 in ZnO, probably partly because our basis is incomplete. The DFT code calculates the quasiparticle levels. Our own scripts extrapolate them in plane waves and k-points, interpolate the corrections onto the crystal's denser bands, and for heavy atoms may estimate spin–orbit coupling from its effect in r²SCAN."}, "notes": ["G₀W₀ from HSE06, by the DFT code, on the structure that r²SCAN+rVV10 relaxed in the DFT code, with the screening's full dependence on frequency and without spin–orbit coupling or phonons."], "caution": "Some of these results are doubtful; see the notes after them.", "structure": {"origin_choice": 2, "cell": {"a": 3.887, "c": 7.377}, "sites": [["Bi", "2c", 0.25, 0.25, 0.17], ["O", "2a", 0.75, 0.25, 0], ["Cl", "2c", 0.25, 0.25, 0.6492]], "relaxed_in": "r²SCAN+rVV10", "starting_structure": "a measured one from the Crystallography Open Database"}, "values": {"band_gap_by_G₀W₀_from_HSE06_in_eV": 4.26, "least_direct_gap_by_G₀W₀_from_HSE06_in_eV": 4.65, "excess_of_the_least_direct_gap_over_the_band_gap_by_G₀W₀_from_HSE06_in_eV": 0.38}, "notes_on_the_results": {"notes": ["Band gap by G₀W₀: 4.26 eV, indirect, from a point near k = (0.39, 0, 0.5) to Z. The least direct gap is 4.65 eV, at Z. Here k is in the reciprocal axes of the conventional cell.", "In HSE06, G₀W₀'s two edge states lie 3.60 eV apart. With bare exact exchange in place of HSE06's exchange and correlation they would lie 9.8 eV apart, so screening takes back 5.6 eV. The quasiparticles' weights Z are 0.80 at the top and 0.84 at the bottom.", "Convergence: 64 k-points, with the screening and the empty bands cut off at 100 eV, give an unconverged 3.92 eV. Extrapolating the mesh, from 32 and 64 points, changes that by 0.00 eV. Extrapolating the basis, by runs with harder PAW files and cutoffs of up to 400 eV on a coarser mesh, from r²SCAN, and by a remainder that is fitted to higher cutoffs in small cells, changes it by +0.35 eV. An edge lies between the mesh's points, where the correction is interpolated. The numerical error is about ±0.11 eV, mostly from interpolating between the mesh's k-points.", "Spin–orbit coupling narrows r²SCAN's gap by 0.34 eV."], "on_the_method": {"caveats": ["An edge lies between the mesh's points, where the correction is interpolated. The numerical error is about ±0.11 eV, mostly from interpolating between the mesh's k-points."], "uncertainty_of_the_calculation": {"band gap": "0.11 eV"}}}, "run_times": {"this_calculation": ["G₀W₀@HSE06 quasiparticle energies with their ground state, 2 runs (6 atoms, 281 bands, 100 eV screening cutoff): 2.4 min (32 k-points) and 3.0 min (64 k-points) on 4 vCPUs.", "G₀W₀@r²SCAN quasiparticle energies with their ground state, 3 runs (6 atoms, 4 k-points): from 8 s (281 bands, 100 eV screening cutoff) to 1.7 min (1,097 bands, 260 eV screening cutoff) on 4 vCPUs (AMD EPYC), summing to 2.3 min.", "G₀W₀@r²SCAN quasiparticle energies with their ground state (6 atoms, 4 k-points, 2,060 bands, 400 eV screening cutoff): 2.9 min on 16 vCPUs (AMD EPYC).", "r²SCAN+rVV10 single point with band energies (6 atoms, 72 k-points, bands at 11 k-points): 4 s on 4 vCPUs (AMD EPYC).", "r²SCAN single point, 2 runs (6 atoms): 2 s (72 k-points) and 4 s (384 k-points) on 4 vCPUs (AMD EPYC).", "r²SCAN single point with band energies, 5 runs (6 atoms, 72 k-points): from 2 s (bands at 10 k-points) to 5 s (bands at 51 k-points) on 4 vCPUs, summing to 15 s.", "r²SCAN+SOC single point with band energies (6 atoms, 72 k-points, with a search for the band edges over many further k-points): 16 s on 16 vCPUs (AMD EPYC).", "Together these used 84 vCPU-minutes."]}}